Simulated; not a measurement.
{"formula": "LaYMo2C3", "space_group": "Cm", "property": "relaxed structure and formation energy", "method": {"name": "r²SCAN", "program": "dft", "known_error": "On alloys and other crystals with few anions or none in our tests, it missed measured formation enthalpies by 0.05 eV per atom and volumes by 1.5% on average. Its competing phases and elements may have used any of our builds. Put on one zero, their energies agreed within 0.13 meV per atom in nine of ten, but about one magnetic run in fifty ended in another state."}, "notes": ["A learned potential took the relaxation's first steps, and DFT finished it. No distortion of lower symmetry was looked for, except any that an order of spins or orbitals brings, so the crystal may be unstable against one.", "The hull is built from a list of measured and predicted phases of these elements, in the same method. Most of those were relaxed by a learned potential and then loosely by DFT, which in a few left the potential's cell as it was.", "In our tests the cohesive energies of 22 transition metals missed by 0.4 eV per atom on average, and a compound carries its elements' errors in proportion.", "The states at the Fermi level are averaged over about 0.1 eV.", "A label such as Mo1 counts that element's sites, in the structure's order.", "Our list of phases has no other structure of this formula, so none was compared."], "values": {"formation_energy_eV_per_atom": -0.319, "energy_above_hull_meV_per_atom": 47, "cohesive_energy_eV_per_atom": 6.34, "band_gap_eV": 0.0, "states_at_fermi_level_per_eV_per_atom": 0.49, "unenhanced_sommerfeld_coefficient_mJ_per_K2_per_mol_of_atoms": 1.16, "density_g_per_cm3": 6.8, "volume_Å3_per_atom": 15.9, "magnetic_order": "none", "dimensions_of_bonding": 3, "is_polar": true, "nearest_neighbours_Å": {"Mo–C": 2.02, "Y–C": 2.56, "La–C": 2.58}, "neighbours": {"La": "5 C (1 at 2.58, 2 at 2.69 and 2 at 2.80 Å), 7 Mo at 3.28 to 3.61 Å, 2 La at 3.47 Å and 3 Y (1 at 3.63 and 2 at 3.73 Å) [1 more C at 3.58 Å]", "Y": "5 C (3 at 2.56 and 2 at 2.70 Å), 7 Mo (3 at 3.21, 2 at 3.40 and 2 at 3.67 Å), 2 Y at 3.47 Å and 3 La (1 at 3.63 and 2 at 3.73 Å)", "Mo1": "4 C (1 at 2.02, 2 at 2.10 and 1 at 2.17 Å), 2 Mo at 2.82 Å, 3 Y (1 at 3.21 and 2 at 3.40 Å) and 4 La (2 at 3.28 and 2 at 3.61 Å) [2 more Mo at 3.47 Å]", "Mo2": "4 C (1 at 2.04 and 3 at 2.09 Å), 2 Mo at 2.82 Å, 2 Y at 3.21 Å and 3 La (1 at 3.30 and 2 at 3.37 Å)", "C1": "3 Mo (2 at 2.09 and 1 at 2.17 Å), 1 Y at 2.56 Å and 2 La at 2.80 Å", "C2": "2 Mo at 2.02 and 2.04 Å (176° apart), 2 Y at 2.56 Å and 2 La at 2.69 Å", "C3": "3 Mo (1 at 2.09 and 2 at 2.10 Å), 1 La at 2.58 Å and 2 Y at 2.70 Å"}, "lowest_mixture_of_other_formulas": [{"formula": "La2Mo2C3", "space_group": "P2_1/c", "share_of_atoms": 0.5, "formation_energy_eV_per_atom": -0.287, "structure_is_by_analogy": true}, {"formula": "Y2Mo2C3", "space_group": "C2/m", "share_of_atoms": 0.5, "formation_energy_eV_per_atom": -0.446, "structure_is_by_analogy": true}], "energy_above_that_mixture_meV_per_atom": 47}, "structure": {"cell": {"a": 11.358, "b": 3.471, "c": 5.864, "beta": 105.72}, "sites": [["La", "2a", 0, 0, 0], ["Y", "2a", 0.2185, 0, 0.6484], ["Mo", "2a", 0.4532, 0, 0.4419], ["Mo", "2a", 0.7606, 0, 0.2167], ["C", "2a", 0.3247, 0, 0.0931], ["C", "2a", 0.6098, 0, 0.3413], ["C", "2a", 0.8814, 0, 0.5571]], "relaxed_in": "r²SCAN", "before_relaxation": {"source": "a calculated one from the Open Quantum Materials Database", "space_group": "Cm", "cell": {"a": 11.421, "b": 3.462, "c": 5.864, "beta": 105.91}, "sites": [["La", "2a", 0, 0, 0], ["Y", "2a", 0.2208, 0, 0.6493], ["Mo", "2a", 0.4549, 0, 0.4439], ["Mo", "2a", 0.7611, 0, 0.2146], ["C", "2a", 0.3287, 0, 0.0919], ["C", "2a", 0.6108, 0, 0.3408], ["C", "2a", 0.8806, 0, 0.559]]}}, "notes_on_the_results": {"notes": ["Through its 5 C, La shares edges with 2 La, 3 Y and 3 Mo, and corners with 2 Y and 7 Mo. Through its 5 C, Y shares edges with 3 La, 2 Y and 3 Mo, and corners with 2 La and 7 Mo. Through its 4 C, Mo1 shares edges with 2 La, 1 Y and 2 Mo, and corners with 2 La, 5 Y and 3 Mo (Mo–C–Mo 111 to 176°). Through its 4 C, Mo2 shares edges with 1 La, 2 Y and 2 Mo, and corners with 5 La, 2 Y and 3 Mo (Mo–C–Mo 113 to 176°).", "The formation energy is relative to double hcp La, hcp Y (ferromagnetic in r²SCAN, unlike the real metal; the moments lower that metal by about 40 meV per Y atom), bcc Mo and graphite.", "No lower state came from starting with parallel or opposed spins."]}, "run_times": {"relaxation_and_ground_state": ["The learned potential PET-MAD, first guess at the structure, which DFT may not use (7 atoms): 10 s on 4 vCPUs (Intel Xeon).", "r²SCAN single point, 6 runs (7 atoms): from 8 s (288 k-points, light settings) to 22 s (288 k-points, spin-polarised, light settings) on 4 vCPUs (AMD EPYC), summing to 1.7 min.", "r²SCAN single point, 5 runs: from 13 s to 24 s (both of those: 14 atoms, 144 k-points, spin-polarised, light settings) on 16 vCPUs (AMD EPYC), summing to 89 s.", "r²SCAN relaxation (7 atoms, 392 k-points, 6 steps): 10 s on 16 vCPUs (AMD EPYC).", "r²SCAN single point with band energies (7 atoms, 432 k-points, bands at 540 k-points): 15 s on 16 vCPUs (AMD EPYC).", "Together these used 38 vCPU-minutes."]}}